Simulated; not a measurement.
{"formula": "Cs2V4O9", "space_group": "I-42d", "property": "band gap", "method": {"name": "HSE06, without phonons or spin–orbit coupling", "program": "dft", "known_error": "In our tests on seven magnetic oxides of Ti or V, HSE06's gap was 0.9 to 2.2 eV wider than the measured one."}, "notes": ["Whether the gap is direct is judged in the zone of the magnetic cell, which is twice as large as the crystal's primitive cell and folds its bands.", "Excitations within a partly filled d shell can absorb light far below this gap.", "The remaining notes are on the crystal's structure and ground state.", "r²SCAN+U can choose the wrong magnetic order, or give one to a crystal that really has none.", "A U can give moments to a compound with one d electron that really has none, as it does the metal SrVO₃, and VO₂, whose ions really pair."], "caution": "The crystal's structure or ground state is in some doubt; see the notes after the results.", "values": {"band_gap_eV": 3.79, "gap_type": "direct", "least_direct_gap_eV": 3.79, "sizes_of_the_largest_moments_within_atomic_spheres_μB": {"V": 0.69}}, "structure": {"cell": {"a": 5.731, "c": 30.554}, "sites": [["Cs", "8d", 0.2708, 0.25, 0.125], ["V", "16e", 0.1426, 0.7103, 0.0241], ["O", "4a", 0, 0, 0], ["O", "16e", 0.121, 0.6849, 0.4836], ["O", "16e", 0.2149, 0.7359, 0.1753]], "relaxed_in": "r²SCAN+U (U = 1 eV on V)", "starting_structure": "a calculated one from the Materials Project"}, "ground_state": {"method": "r²SCAN+U", "program": "dft", "energy_above_hull_meV_per_atom": 0, "band_gap_eV": 2.22, "magnetic_order": "antiferromagnetic", "kind_of_order_is_decided_in_this_method": false}, "notes_on_the_results": {"notes": ["The remaining notes are on the crystal's structure and ground state.", "The magnetic order is undecided, since the lowest states are too close to rank with confidence."]}, "run_times": {"this_property": ["HSE06 single point with band energies (60 atoms, 6 k-points, bands at 8 k-points, spin-polarised): 3.2 min on 32 vCPUs (AMD EPYC)."]}}